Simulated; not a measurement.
{"formula": "NaPrTe2", "space_group": "Fd-3m", "property": "surface energy and band edges", "of": {"face": "(3 1 1)", "terminations": ["Na (out of Na3Pr), with half a plane of Te at 0.98 Å, 3 Pr (out of NaPr3) at 1.94 Å and 4 Te at 2.91 Å beneath it as cut", "Na (out of NaPr3), with half a plane of Te at 0.99 Å, Na2Pr (out of Na3Pr) at 1.94 Å and 4 Te at 2.91 Å beneath it as cut"]}, "method": {"name": "r²SCAN+rVV10 on a slab", "program": "our DFT code"}, "notes": ["The cut isn't flat, but goes round some atoms.", "The cut breaks 9.5 Na–Te (3.24 Å) and 5.1 Pr–Te (3.20 Å) bonds per nm², for the two new faces together.", "The slab's two sides differ, so its energy and stress are their means, and any pair of numbers is in the order of the terminations.", "The slab is bare and stoichiometric. A learned potential (PET-OMat) chose its cut.", "The values leave out spin–orbit coupling.", "The remaining notes are on the crystal's structure and ground state.", "Pr is calculated as trivalent, with its 4f electrons held in the core, so their moment and levels are left out. Its PAW file is pslibrary's, regenerated with an added f projector that was set by agreement with VASP.", "The gap in r²SCAN+rVV10 is typically 20 to 30% too narrow, by our tests.", "With spin–orbit coupling a gap in r²SCAN+rVV10 is usually too narrow, so it needn't be nearer the real one than the gap without.", "The ground state's values with spin–orbit coupling are our DFT code's without it, plus the changes that VASP finds in r²SCAN, since our DFT code can't add it with our PAW files that hold 4f electrons in the core."], "caution": "Some of these results are doubtful; see the notes after them.", "structure": {"origin_choice": 2, "cell": {"a": 12.869}, "sites": [["Na", "16c", 0, 0, 0], ["Pr", "16d", 0.5, 0.5, 0.5], ["Te", "32e", 0.2516, 0.2516, 0.2516]], "relaxed_in": "r²SCAN+rVV10", "starting_structure": "a measured one from the Crystallography Open Database", "slab": {"atoms": 80, "thickness_A": 19.4, "surface_cell": {"a": 9.1, "b": 15.76, "gamma": 106.8}}}, "values": {"mean_surface_energy_J_per_m2": null, "ionisation_energy_eV": null, "electron_affinity_eV": null}, "ground_state": {"method": "r²SCAN+rVV10", "program": "our DFT code", "energy_above_hull_meV_per_atom": 0, "magnetic_order_without_4f_moments": "none"}, "notes_on_the_results": {"notes": ["As cut, the slab has an electric field inside, from a polar cut or from charge that passes between its sides, and it wasn't relaxed. Another termination of this face needn't have one. Such a field tilts a slab's levels, and makes its energy depend on its thickness. So its figures are unreliable, and none is given as a value.", "The remaining notes are on the crystal's structure and ground state.", "The ground state's band edges weren't searched for again with spin–orbit coupling, so its gap with that may be too wide."], "on_the_method": {"known_error": "None applies, since it gives no value."}}, "run_times": {"this_property": ["The learned potential PET-OMat, first guess at the structure, which DFT may not use (16 atoms): 7 s on 4 vCPUs (Intel Xeon).", "The learned potential PET-OMat, screening and relaxations of candidate slabs, 4 runs (at most 128 atoms): from 56 s to 3.9 min (both of those: 1 face) on 16 vCPUs (AMD EPYC), summing to 8.2 min.", "Our DFT code, r²SCAN+rVV10 relaxation in a fixed cell, 8 runs (cell with vacuum): from 20 s (32 atoms, 4 k-points, 4 steps) to 3.9 min (96 atoms, 4 k-points, 5 steps) on 16 vCPUs, summing to 15 min.", "Our DFT code, r²SCAN+rVV10 single point, 23 runs: from 8 s (32 atoms, 9 k-points, cell with vacuum) to 12 min (96 atoms, 18 k-points, cell with vacuum) on 16 vCPUs, summing to 61 min.", "Our DFT code, r²SCAN+rVV10 single point, 4 runs: from 21 s (16 atoms, 36 k-points) to 33 s (16 atoms, 42 k-points) on 4 vCPUs (AMD EPYC), summing to 1.8 min.", "Our DFT code, r²SCAN+rVV10 single point with band energies, 4 runs (cell with vacuum): from 32 s (48 atoms, 9 k-points, bands at 8 k-points) to 6.3 min (96 atoms, 8 k-points, bands at 9 k-points) on 16 vCPUs (AMD EPYC), summing to 14 min.", "Our DFT code, r²SCAN+rVV10 single point with band energies, 2 runs (16 atoms, bands at 1 k-point): 11 s (16 k-points) and 12 s (3×3×3 k-mesh) on 4 vCPUs (AMD EPYC).", "Our DFT code, HSE06 single point, 2 runs: 49 s (16 atoms, 3×3×3 k-mesh) and 13 min (32 atoms, 4 k-points, cell with vacuum) on 16 vCPUs (AMD EPYC).", "Our DFT code, HSE06 single point, 3 runs (64 atoms, cell with vacuum): from 7.5 min (1 k-point) to 56 min (2 k-points) on 32 vCPUs, summing to 72 min.", "Together these used 68 vCPU-hours.", "These runs were for 7 cuts of its faces together."]}}